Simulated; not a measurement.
{"formula": "C8H8N2O2", "space_group": "P-1", "property": "refractive index and optical absorption", "method": {"name": "r²SCAN+rVV10 by independent particles, moved to HSE06's gap, without excitons, local fields, phonons or spin–orbit coupling", "program": "dft", "known_error": "In our tests on three crystals of molecules or rare-gas atoms the refractive index was 6 to 9% too high, partly because their relaxed cells are denser than the measured ones."}, "notes": ["Local fields, which are strong in a molecule or a molecular ion, would lower the index most along its bonds, and can halve the birefringence, though they hardly changed a carbonate's.", "The onsets rest on HSE06's gap, which is too narrow in such crystals, and leave out excitons, which lower a real edge and so take back much of that error, or reverse it. In our two tests, that gap lay 0.3 and 0.4 eV above the measured edge of absorption.", "The remaining notes are on the crystal's structure and ground state.", "In a crystal of molecules, the gap in r²SCAN+rVV10 was typically 35 to 45% narrower than by G₀W₀ in our tests."], "structure": {"cell": {"a": 6.954, "b": 7.388, "c": 7.931, "alpha": 58.54, "beta": 82.01, "gamma": 76.63}, "sites": [["C", "2i", 0.0313, 0.2401, 0.4731], ["C", "2i", 0.0649, 0.7681, 0.2057], ["C", "2i", 0.1211, 0.7554, 0.374], ["C", "2i", 0.2042, 0.7608, 0.0656], ["C", "2i", 0.3203, 0.7369, 0.3996], ["C", "2i", 0.4042, 0.7414, 0.0922], ["C", "2i", 0.4468, 0.2622, 0.0575], ["C", "2i", 0.461, 0.7304, 0.2601], ["H", "2i", 0.0898, 0.2155, 0.8151], ["H", "2i", 0.1557, 0.3359, 0.1208], ["H", "2i", 0.1576, 0.7691, 0.9364], ["H", "2i", 0.2178, 0.4564, 0.8675], ["H", "2i", 0.3641, 0.729, 0.5294], ["H", "2i", 0.3694, 0.9284, 0.7081], ["H", "2i", 0.3858, 0.2788, 0.7182], ["H", "2i", 0.391, 0.1788, 0.3445], ["O", "2i", 0.0295, 0.6966, 0.6951], ["O", "2i", 0.2102, 0.176, 0.522], ["N", "2i", 0.2599, 0.349, 0.01], ["N", "2i", 0.4997, 0.1769, 0.2414]], "relaxed_in": "r²SCAN+rVV10", "starting_structure": "a measured one from the Crystallography Open Database"}, "values": {"refractive_index_at_long_wavelengths": 1.85, "electronic_permittivity": 3.41, "refractive_index_at_589_nm": 1.91, "refractive_index_at_589_nm_by_polarisation": {"at 23° from b": 1.55, "at 39° from a": 2.03, "at 44° from c": 2.1}, "birefringence_at_long_wavelengths": 0.479, "birefringence_at_589_nm": 0.552, "abbe_number": 18, "onset_of_direct_absorption_at_1_per_μm_eV": 3.96, "onset_above_band_gap_eV": 0.02, "onset_of_direct_absorption_at_10_per_μm_eV": 4.16, "direct_absorption_at_589_nm_per_μm": 0, "efficiency_of_an_ideal_solar_cell_0.5_μm_thick_by_direct_absorption_percent": 0.0}, "ground_state": {"method": "r²SCAN+rVV10", "program": "dft", "energy_above_hull_meV_per_atom": 132, "magnetic_order": "none"}, "notes_on_the_results": {"notes": ["Every transition is moved up by 0.74 eV, which makes the least direct gap 3.94 eV, as in HSE06. That is also its band gap.", "The transition across r²SCAN+rVV10's least direct gap, at Γ, is weak: its Kane energy 2|p|²/m is 0.48 eV, as a mean over polarisations. The first transition at that point whose mean Kane energy is 1 eV or more lies 0.79 eV higher.", "Some polarisation reaches 1 per μm at 3.94 eV, and at 4.16 eV all of them do, a spread of 0.22 eV. The first polarisation lies at 31° from c and the last at 22° from b, 84° apart.", "Up to 11 eV, the mean ε₂, smoothed by 0.1 eV, has peaks of 5.7 at 4.9 eV, 3.8 at 6.0 eV, 1.7 at 7.3 eV and 2.1 at 8.7 eV."]}, "run_times": {"this_property": ["HSE06 single point with band energies (40 atoms, 18 k-points, bands at 6 k-points): 19 s on 16 vCPUs (Intel Xeon).", "r²SCAN+rVV10 single point with independent-particle optics (40 atoms, 60 k-points, 151 bands, k·p interpolation between the k-points): 38 s on 16 vCPUs (Intel Xeon).", "r²SCAN+rVV10 single point with independent-particle optics (40 atoms, 60 k-points, 1 k-point for the optics, 54 empty bands): 23 s on 16 vCPUs (Intel Xeon).", "Together these used 21 vCPU-minutes."]}}